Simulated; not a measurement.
{"material": "amorphous Al₃₆Si₃₀Hf₂₇Ti₇ oxide", "family": "amorphous high-κ oxides", "design": {"base": "Al", "second": "Hf", "second_percent": 27, "third": "Ti", "third_percent": 7, "fourth": "Si", "fourth_percent": 30, "nitrogen": 0}, "nominal_atomic_percent": {"Al": 12.77, "Hf": 9.57, "O": 64.54, "Si": 10.64, "Ti": 2.48}, "method": "One cell of this glass, which learned potentials quenched from the melt and DFT then relaxed. One cell's values scatter about the glass's. Springs kept the hot anions from pairing. So fast a quench leaves more disorder than a real glass has, and the composition may really crystallise or unmix. VASP then calculated the cells in r²SCAN+rVV10 at one k-point, without spin. A cell counts as relaxed if no force is over 0.15 eV/Å. A learned potential proposes how the ions follow a strain or a field, and directions in which it slides are pinned. That can leave one cell's modulus a fifth too high. The moduli are Voigt's averages, an upper bound. Neighbours are counted within 1.32 times the cation's usual distance to its three nearest anions, and their means are over the cations. The mean bond length averages each kind of bond's median. The formation energy is from the elements' crystals and molecules, whose runs had their own cutoff and k-meshes, with no correction. The electrons' responses are plain r²SCAN's. The spectrum is of independent electrons on a finer mesh, with the empty bands raised by HSE06's shift. Tauc's line is fitted where α is 30,000 to 200,000 per cm, and no gap is given where it ends well below the cells' lowest transitions. The index is at 633 nm, from ε∞ in a finite field, with that spectrum's dispersion.", "check_against_measurements": {"summary": "Against measurements on dense films and bulk glasses of oxides and oxynitrides, this method's mean error, and its root-mean-square error in a change, were: density 1% low and 5% (45 cases); Young's modulus 18% low and 21% (29 cases); index 1% high and 3% (34 cases); dielectric constant κ 3% low and 37% (76 cases); Tauc gap 13% low and 23% (31 cases, and 1 with no value). Over amorphous materials of all sorts, they were 1% high and 2% for 50 bond lengths, and 1% high and 13% for 53 coordination numbers. No formation energy or thermal conductivity was compared.", "properties": {"density": {"bar": "met", "least_change_taken_as_resolved": "12%"}, "Young's modulus": {"bar": "missed, with an error in a change of 21% (23% among films), against a bar of 11% and 64% for predicting no change", "least_change_taken_as_resolved": "26%"}, "refractive index": {"bar": "missed, with an error in a change of 4.1% among films, against a bar of 3.5% and 19% for predicting no change", "least_change_taken_as_resolved": "7%"}, "dielectric constant κ": {"bar": "missed, with an error in a change of 37% (45% among films), against a bar of 15% and 90% for predicting no change", "least_change_taken_as_resolved": "57%"}, "Tauc gap": {"bar": "missed, with an error in a change of 23%, against a bar of 9% and 39% for predicting no change", "least_change_taken_as_resolved": "26%"}, "mean bond length": {"bar": "missed, with an error in a change of 2.7% among films, against a bar of 2% and 22% for predicting no change", "least_change_taken_as_resolved": "4%"}, "mean coordination number": {"bar": "missed, with an error in a change of 13% (15% among films), against a bar of 10% and 69% for predicting no change", "least_change_taken_as_resolved": "17%"}}}, "atoms_in_the_cell": {"Al": 14, "Hf": 10, "O": 67, "Si": 11, "Ti": 2}, "density_g_per_cm3": 4.628, "youngs_modulus_gpa": 103.814, "mean_coordination": 4.73, "mean_bond_length_angstrom": 1.865, "formation_energy_ev_per_atom": -3.245, "static_dielectric_constant": 9.013, "refractive_index": 1.757, "bulk_modulus_gpa": 62.119, "shear_modulus_gpa": 42.496, "electronic_dielectric_constant": 3.023, "hse06_gap_between_levels_at_gamma_ev": 4.817, "failures": [], "structure_from_the_learned_potential": {"cubic_cell_side_angstrom": 11.003, "positions_angstrom": {"Al": [[1.727, 10.953, 2.715], [8.973, 0.034, 6.695], [3.652, 2.676, 1.269], [10.383, 2.605, 7.994], [3.531, 8.719, 4.173], [10.023, 8.377, 5.789], [5.686, 4.75, 3.903], [0.275, 9.204, 0.414], [6.878, 6.7, 2.383], [4.23, 8.364, 7.326], [10.035, 9.899, 3.781], [7.885, 5.703, 0.058], [9.608, 3.553, 4.561], [0.986, 4.231, 6.546]], "Hf": [[1.031, 1.392, 0.097], [10.728, 5.874, 9.37], [4.273, 6.171, 0.915], [3.963, 10.171, 0.789], [2.936, 1.808, 7.859], [10.229, 6.578, 2.642], [5.644, 11.002, 5.866], [8.722, 2.237, 10.573], [0.827, 1.446, 5.393], [6.192, 1.589, 2.72]], "O": [[2.472, 5.601, 1.542], [4.689, 1.161, 4.37], [3.51, 3.656, 8.462], [4.334, 6.711, 6.751], [8.432, 3.271, 5.798], [10.714, 4.555, 7.789], [9.246, 9.939, 5.378], [2.683, 8.97, 8.131], [7.003, 6.057, 4.223], [1.112, 2.626, 7.369], [2.072, 1.444, 3.65], [7.969, 3.988, 10.831], [7.885, 1.7, 1.623], [2.792, 0.826, 1.256], [10.629, 2.099, 9.672], [8.991, 6.4, 9.91], [3.17, 9.179, 5.862], [5.225, 5.879, 2.66], [2.083, 5.468, 6.145], [1.991, 9.353, 10.765], [6.534, 3.302, 3.574], [4.588, 4.805, 5.31], [2.792, 2.525, 5.664], [3.904, 8.091, 0.589], [7.203, 5.474, 6.645], [7.166, 8.369, 2.838], [6.931, 10.967, 4.012], [5.655, 9.515, 7.421], [0.412, 4.856, 10.852], [4.267, 4.049, 0.12], [7.39, 0.923, 6.591], [4.93, 10.362, 10.066], [9.887, 9.529, 10.44], [8.074, 0.456, 10.051], [0.25, 3.44, 5.159], [1.079, 7.302, 9.398], [5.233, 9.25, 4.481], [8.496, 6.14, 1.789], [9.261, 10.7, 2.5], [3.341, 6.016, 9.954], [5.542, 10.282, 2.016], [5.119, 1.747, 1.145], [2.909, 9.649, 2.836], [4.486, 0.846, 7.124], [0.184, 4.844, 2.449], [3.835, 3.222, 3.028], [9.38, 5.321, 4.487], [0.54, 10.725, 4.134], [0.022, 7.767, 1.361], [10.16, 1.308, 6.651], [6.358, 6.44, 0.575], [4.731, 8.006, 9.048], [5.549, 5.095, 8.948], [2.283, 1.18, 9.584], [6.12, 3.131, 7.1], [0.602, 10.736, 1.319], [9.708, 2.057, 3.65], [7.244, 9.051, 9.631], [3.25, 7.012, 4.296], [10.304, 8.135, 4.004], [1.843, 3.095, 1.002], [8.554, 2.651, 8.314], [8.863, 7.204, 6.166], [0.536, 8.699, 6.555], [9.043, 10.004, 8.031], [10.206, 1.901, 1.061], [1.73, 0.151, 6.783]], "Si": [[4.118, 4.621, 9.593], [9.313, 1.282, 2.291], [1.234, 4.64, 1.232], [8.153, 5.997, 5.397], [7.625, 2.567, 6.967], [5.736, 9.299, 9.154], [6.321, 9.628, 3.274], [3.45, 6.021, 5.532], [3.423, 2.191, 4.207], [8.612, 9.999, 9.586], [1.851, 9.536, 6.826]], "Ti": [[5.63, 4.895, 7.154], [2.715, 7.954, 9.814]]}}, "structure_relaxed_by_dft": {"cubic_cell_side_angstrom": 10.93, "positions_angstrom": {"Al": [[1.694, 10.878, 2.716], [8.911, 0.017, 6.659], [3.564, 2.605, 1.183], [10.3, 2.625, 7.947], [3.559, 8.69, 4.135], [9.951, 8.333, 5.796], [5.687, 4.704, 3.884], [0.33, 9.104, 0.405], [6.845, 6.661, 2.372], [4.226, 8.296, 7.29], [9.964, 9.803, 3.743], [7.81, 5.685, 0.045], [9.512, 3.524, 4.494], [0.956, 4.233, 6.49]], "Hf": [[0.969, 1.322, 0.087], [10.651, 5.921, 9.29], [4.227, 6.173, 0.932], [3.992, 10.264, 0.775], [2.938, 1.837, 7.801], [10.156, 6.512, 2.647], [5.618, 10.905, 5.845], [8.62, 2.216, 10.482], [0.803, 1.448, 5.37], [6.056, 1.553, 2.667]], "O": [[2.443, 5.537, 1.547], [4.633, 1.103, 4.337], [3.52, 3.726, 8.321], [4.298, 6.647, 6.707], [8.344, 3.247, 5.739], [10.625, 4.568, 7.736], [9.157, 9.868, 5.327], [2.694, 8.925, 8.091], [6.961, 6.022, 4.21], [1.099, 2.636, 7.323], [2.018, 1.455, 3.632], [7.876, 3.969, 10.768], [7.758, 1.638, 1.573], [2.68, 0.848, 1.287], [10.539, 2.083, 9.605], [8.912, 6.405, 9.837], [3.187, 9.144, 5.825], [5.2, 5.826, 2.649], [2.039, 5.466, 6.057], [2.034, 9.442, 10.697], [6.518, 3.256, 3.511], [4.545, 4.749, 5.248], [2.781, 2.533, 5.624], [3.881, 8.096, 0.605], [7.134, 5.415, 6.621], [7.221, 8.31, 2.858], [6.909, 0.028, 3.991], [5.676, 9.415, 7.366], [0.38, 4.865, 10.753], [4.229, 3.977, 0.107], [7.339, 0.902, 6.588], [4.95, 10.303, 9.964], [9.889, 9.476, 10.355], [8.033, 0.422, 9.898], [0.221, 3.42, 5.117], [1.064, 7.367, 9.469], [5.266, 9.174, 4.46], [8.441, 6.071, 1.765], [9.135, 10.577, 2.477], [3.316, 5.999, 9.905], [5.577, 10.197, 2.008], [4.969, 1.525, 1.025], [2.947, 9.644, 2.821], [4.446, 0.808, 7.087], [0.145, 4.759, 2.438], [3.881, 3.102, 2.933], [9.323, 5.298, 4.469], [0.528, 10.635, 4.14], [0.064, 7.672, 1.359], [10.078, 1.302, 6.638], [6.299, 6.446, 0.569], [4.727, 7.932, 9.003], [5.553, 5.083, 8.929], [2.34, 1.272, 9.565], [6.031, 3.088, 7.048], [0.546, 10.61, 1.37], [9.602, 2.018, 3.611], [7.25, 8.917, 9.593], [3.264, 6.987, 4.234], [10.244, 8.052, 4.014], [1.774, 3.062, 0.949], [8.474, 2.681, 8.267], [8.806, 7.149, 6.193], [0.557, 8.637, 6.529], [9.023, 9.839, 7.939], [10.093, 1.853, 1.042], [1.724, 0.179, 6.772]], "Si": [[4.102, 4.614, 9.535], [9.187, 1.233, 2.262], [1.19, 4.598, 1.208], [8.099, 5.958, 5.396], [7.549, 2.552, 6.924], [5.755, 9.207, 9.098], [6.369, 9.576, 3.268], [3.43, 5.978, 5.463], [3.391, 2.161, 4.167], [8.597, 9.882, 9.501], [1.864, 9.494, 6.791]], "Ti": [[5.556, 4.852, 7.138], [2.741, 7.981, 9.804]]}}, "run_times": ["melt and quench on the learned potential PET-MAD-S 1.6 (with VASP's single points, to correct its pressure), 6 runs (96 to 104 atoms): 5,590 to 8,559 s each on 4 vCPUs (AMD EPYC).", "r²SCAN+rVV10 relaxation in VASP, 6 runs (96 to 104 atoms): 291 to 3,732 s each on 16 vCPUs (AMD EPYC).", "r²SCAN response to a field in VASP, 4 runs (96 to 104 atoms): 1,230 to 1,685 s each on 16 vCPUs (AMD EPYC).", "r²SCAN+rVV10 force constants in VASP, 4 runs (96 to 104 atoms): 607 to 971 s each on 16 vCPUs (AMD EPYC).", "r²SCAN+rVV10 elastic constants in VASP, 6 runs (96 to 104 atoms): 854 to 1,587 s each on 16 vCPUs (AMD EPYC).", "HSE06 levels in VASP, 4 runs (96 to 104 atoms): 132 to 230 s each on 16 vCPUs (AMD EPYC, Intel Xeon).", "r²SCAN optical spectrum in VASP, 4 runs (96 to 104 atoms): 463 to 575 s each on 16 vCPUs (AMD EPYC, Intel Xeon).", "r²SCAN response to a field in VASP (again, by damped steps, as the Born charges had missed their sum rule) (99 atoms): 1,683 s on 16 vCPUs (AMD EPYC)."]}